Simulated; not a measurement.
{"formula": "CsPa2S5", "space_group": "Immm", "property": "orbital make-up of the electronic states", "method": {"name": "r²SCAN+rVV10, with Löwdin's projections of the states", "program": "our DFT code", "known_error": "In our tests on 61 crystals, our DFT code and VASP agreed within 0.05 eV on a centre and 1 point on a share nine times in ten, but another choice of orbitals often changes a share by 10 to 60% of itself, and typically moves a centre by 0.1 eV, or by 0.3 for an early metal's d and 0.7 for a metal's p."}, "notes": ["Our DFT code projects the states on free atoms' orbitals, made orthogonal by Löwdin's method, and our own script averages over energy, so counts and shares are approximate.", "A shell's centre is the mean energy of the middle 80% of its filled states, over all its element's atoms, and its marks are the means around their 10% and 90% points. Its count includes its share of the bonds, so a formally empty shell has one too.", "Energies are from the Fermi level, and states are counted down to −12 eV, or −17 for Cs 5p, Pa 6d and S 3p. A shell may have gaps between its marks, so its centre is a mean and needn't be a level. Weight in a distant band can pull a mark far out, and the centre too.", "In reality the 5f states of Pa are much changed by spin–orbit coupling and by correlation, which are left out, so their figures are only a rough guide.", "Densities of states are of both spins, and are converged to about 5%, except beside narrow peaks and in dips. Those at the Fermi level are averaged over about 0.1 eV, so beside a steep edge they take in its tail.", "The empty d shell of Cs isn't projected on, though those of Ca, Sr and Ba are. So the other atoms' figures take in part of that weight, and can read up to about a fifth higher than they would beside one of those three.", "The rest of the states lies in shells that aren't named, such as most elements' outer s, or in no orbital, as between the atoms. Most metals' empty p shells aren't projected on, so their neighbours' counts and shares take in part of that weight.", "The d shell of Pa is wide enough to take in part of the neighbours' states, so its weight in the filled states and at the Fermi level can be too high.", "These states are calculated without spin–orbit coupling, which would split Cs 5p.", "The remaining notes are on the crystal's structure and ground state.", "Few compounds of Pa have been made, so a missing competing phase is likelier than usual.", "A partly filled 5f shell has several states in r²SCAN, and a calculation can end in one that is up to 0.1 eV per atom above the lowest, with another gap and another ranking of the magnetic orders.", "r²SCAN puts the filled 5f levels of protactinium too high and the empty ones too low, which can close a gap, and then makes its magnetic order unreliable.", "r²SCAN+rVV10 can give a metal moments that are too large, or that the real one lacks, and can choose the wrong order."], "caution": "The crystal's structure or ground state is in some doubt; see the notes after the results.", "values": {"filled_shells": {"Cs 5p": {"electrons_per_atom": 6.0, "centre_eV": -8.88, "lower_mark_eV": -9.1, "upper_mark_eV": -8.0}, "Pa 6d": {"electrons_per_atom": 2.6, "centre_eV": null, "lower_mark_eV": null, "upper_mark_eV": -2.8}, "Pa 5f": {"electrons_per_atom": 1.7, "centre_eV": -2.16, "lower_mark_eV": -3.9, "upper_mark_eV": -0.2}, "S 3p": {"electrons_per_atom": 4.4, "centre_eV": -3.48, "lower_mark_eV": -5.0, "upper_mark_eV": -2.0}}, "states_at_the_fermi_level_per_eV_per_atom": 0.28, "mean_states_per_eV_per_atom_in_ranges_from_the_fermi_level": {"−1.5 to 0 eV": 0.087, "−0.3 to 0 eV": 0.39, "0 to 0.3 eV": 0.45, "0 to 1.5 eV": 2.03}, "shares_at_the_fermi_level_percent": {"Pa 5f": 86, "Pa 6d": 6, "S 3p": 5, "the rest": 2}, "states_at_the_fermi_level_per_eV_per_atom_of_its_element": {"Pa 6d": 0.073, "Pa 5f": 0.97, "S 3p": 0.022}}, "structure": {"cell": {"a": 4.182, "b": 6.923, "c": 14.336}, "sites": [["Cs", "2a", 0, 0, 0], ["Pa", "4j", 0.5, 0, 0.3149], ["S", "2d", 0.5, 0, 0.5], ["S", "8l", 0, 0.2525, 0.3389]], "relaxed_in": "r²SCAN+rVV10", "starting_structure": "a calculated one from the Alexandria database"}, "ground_state": {"method": "r²SCAN+rVV10", "program": "our DFT code", "energy_above_hull_meV_per_atom": 16, "magnetic_order": "ferromagnetic", "kind_of_order_is_decided_in_this_method": false}, "notes_on_the_results": {"notes": ["Part of Pa 6d lies far down, among the s bands, which pull its lower mark down to −13.3 eV, and can pull its centre too, which comes out at −5.78 eV, so neither is given as a value.", "Within 1.5 eV of the Fermi level the density of states, per eV and atom and averaged over about 0.1 eV, is highest (3.41) at +0.65 eV. It stays above half of that from +0.43 to +1.38 eV. Unaveraged, it is under 0.002, as in a gap or a very light band, from about −1.43 to −0.33 eV.", "The remaining notes are on the crystal's structure and ground state.", "The crystal lies 16 meV per atom above another structure of this formula, one built by analogy with a form of CsPa₂Se₅, in space group I4/mcm.", "The ground state's moments on protactinium are the spins alone, without the orbital moments that spin–orbit coupling brings. The real moments on protactinium, and their order, may be quite different, or they may vanish.", "The magnetic order is undecided, since the lowest states are too close to rank with confidence.", "Spin–orbit coupling takes the ground state's density of states at the Fermi level from 0.28 to 0.70 per eV per atom. So large a change may come from a sharp peak, and is then unreliable."]}, "run_times": {"this_property": ["Our DFT code, r²SCAN+rVV10 single point with density of states (8 atoms, 9×9×9 k-mesh, 16×16×16 k-mesh for the density of states, spin-polarised): 2.0 min on 16 vCPUs (Intel Xeon)."]}}